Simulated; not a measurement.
{"formula": "GeSe2", "space_group": "Fdd2", "property": "point defect", "of": {"defect": "interstitial H"}, "method": {"name": "HSE06 supercell at one k-point, with the atoms held where r²SCAN+rVV10 left them after a search in PBEsol, and corrected for its size", "program": "VASP 6.6.1, with our DFT code for the band gap and the permittivities, and pydefect 0.10.1 for the correction", "known_error": "This sort of defect wasn't checked systematically, but donors' levels deeper than 0.1 eV were 0.3 eV from measured ones on average, and anion vacancies' 0.5 eV."}, "notes": ["Charges from +1 to −1 were calculated, in a supercell of 54 atoms whose images lie 12.4 Å apart. There, at one mean-value k-point, away from Γ, VASP relaxed twelve defect structures with PBEsol, and then, with r²SCAN+rVV10, the best at each charge that the defect held. A relaxation stops, often at its first step in the second functional, once it is predicted to gain under 4 meV more in the first or 8 meV in the second, and that gain is counted. One that runs out of steps may have up to 50 meV left. The size correction (after Kumagai and Oba) uses a static permittivity of 6.5 to 9.6 by axis.", "Only its likeliest places were calculated, so a lower one may have been missed. Only the nearest neighbours are listed, so longer bonds may be left out.", "The remaining notes are on the crystal's structure and ground state.", "The gap in r²SCAN+rVV10 is typically 20 to 30% too narrow, by our tests."], "caution": "Some of these results are doubtful; see the notes after them.", "structure": {"cell": {"a": 12.382, "b": 23.671, "c": 7.163}, "sites": [["Ge", "8a", 0, 0, 0], ["Ge", "16b", 0.1235, 0.1383, -0.0163], ["Se", "16b", 0.0484, 0.0746, 0.2051], ["Se", "16b", 0.0579, 0.1288, 0.6748], ["Se", "16b", 0.0866, 0.2306, 0.0891]], "relaxed_in": "r²SCAN+rVV10", "starting_structure": "a calculated one from the Materials Project"}, "values": {"host_band_gap_eV": 2.48, "stable_charges": [1, -1], "further_charges_may_be_stable": true, "transition_levels": [{"charges": "+1/-1", "above_valence_band_eV": 1.68, "below_conduction_band_eV": 0.8}]}, "ground_state": {"method": "r²SCAN+rVV10", "program": "our DFT code", "energy_above_hull_meV_per_atom": 11, "magnetic_order": "none"}, "notes_on_the_results": {"notes": ["VASP then ran HSE06 on four of the defect's structures and on the perfect cell, with the atoms held. Those are the states that were stable in r²SCAN or might become so, and the hybrid hasn't tested any other charge. The valence-band top is the perfect cell's highest level, moved by r²SCAN's step from its k-point to the true top, and the gap of 2.5 eV is HSE06's by our DFT code.", "As the Fermi level rises through the gap, the defect's charge goes from +1 to −1. (+1/−1) lies 1.68 eV above the valence-band top and 0.80 eV below the conduction-band bottom. It takes more than one electron at once, but there the charge 0 lies 0.04 eV higher, so near that a negative U isn't shown.", "Counting from the valence-band top, the study from r²SCAN+rVV10's energies, in the same gap, has (+1/0) at 1.54 eV; (0/−1) unsettled at 1.59 eV. That study's energy at a charge of 0 isn't plain r²SCAN's, whose self-interaction tends to spread a carrier. The trapped electron's energy is taken from its orbital, as calculated in the same structure without that carrier. Not all of that study's levels are settled.", "At a charge of +1, it has 1 Se at 1.48 Å. At a charge of −1, it has 1 Se at 1.50 Å, and 2 Se atoms have moved 0.7 to 1.0 Å off their sites.", "With self-interaction taken out, the study in r²SCAN traps an electron 0.94 eV from the conduction-band bottom, at a charge of 0. Methods can differ by half an eV or more on such a carrier, even on one structure.", "HSE06 often makes so wide a gap too narrow, by a few tenths of an eV or, in the widest, by over 2 eV, so levels may lie further from one edge or both than is given, and one just inside the true gap may be missed.", "The remaining notes are on the crystal's structure and ground state.", "The crystal lies 11 meV per atom above another structure of this formula, one from the Materials Project in space group I-42d."]}, "run_times": {"this_property": ["Our DFT code, r²SCAN single point, 2 runs (18 atoms): 23 s (21 k-points) and 60 s (81 k-points) on 4 vCPUs (Intel Xeon 6975P-C).", "Our DFT code, r²SCAN single point with band energies, 5 runs (18 atoms): from 23 s (21 k-points, bands at 10 k-points) to 1.7 min (63 k-points, bands at 4 k-points) on 4 vCPUs, summing to 4.9 min.", "Our DFT code, HSE06 single point with band energies (18 atoms, 21 k-points, bands at 3 k-points): 3.7 min on 16 vCPUs (AMD EPYC).", "Our DFT code, r²SCAN DFPT Γ-point phonons, permittivity and Born charges with their ground state (18 atoms, 32 k-points, further k-points of its own for the field's response): 9.2 min on 4 vCPUs (AMD EPYC).", "pydefect, finite-size charge corrections, 21 runs: 1 to 3 s each on 4 vCPUs, summing to 45 s.", "Its runs, timed or not, include those on the perfect crystal, and the semilocal search for the defect's structures."]}}